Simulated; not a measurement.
{"formula": "Sc3CS2", "space_group": "Immm", "property": "surface energy and work function", "of": {"face": "(0 1 1)", "terminations": ["half a plane of S, with Sc at 0.79 Å beneath it as cut", "half a plane of S, with Sc at 0.87 Å beneath it as cut"]}, "method": {"name": "r²SCAN on a slab", "program": "dft", "known_error": "In our r²SCAN tests, work functions were 0.2 eV too low on average and up to 0.7 (37 faces of 16 crystals), and five elements' mean surface energies within 21% of measurement; compounds' are untested."}, "notes": ["The surface stress is rough: in our test on one face of a metal, it went from 0.8 to 1.9 N/m with the mesh and the thickness.", "The cut leaves half of one plane on each side, and a face that ends in a whole plane can have very different values.", "The cut breaks 19.0 Sc–S (2.55 to 2.72 Å), 19.0 Sc–Sc (3.42 Å) and 4.7 Sc–C (2.52 Å) bonds per nm², for the two new faces together.", "The slab's two sides differ, so its energy and stress are their means, and any pair of numbers is in the order of the terminations.", "The slab is bare and stoichiometric. A learned potential (PET-OMat) chose its cut and starting positions, from which r²SCAN relaxed it, with its middle held. A reconstruction may have been missed, and no other thickness was tried."], "values": {"mean_surface_energy_J_per_m2": 1.25, "work_function_eV": [3.98, 3.58], "mean_tensile_surface_stress_averaged_over_directions_N_per_m": 1.1, "outer_atoms_move_out_from_slab_middle_A": [{"S": 0.01}, {"S": 0.12}]}, "structure": {"cell": {"a": 3.489, "b": 5.043, "c": 10.974}, "sites": [["Sc", "2a", 0, 0, 0], ["Sc", "4i", 0, 0, 0.3621], ["C", "2d", 0.5, 0, 0.5], ["S", "4j", 0.5, 0, 0.1725]], "relaxed_in": "r²SCAN", "starting_structure": "a calculated one from the Open Quantum Materials Database", "slab": {"atoms": 36, "thickness_A": 13.7, "surface_cell": {"a": 6.29, "b": 6.98, "gamma": 106.1}}}, "ground_state": {"method": "r²SCAN", "program": "dft", "energy_above_hull_meV_per_atom": 36, "magnetic_order": "none"}, "notes_on_the_results": {"notes": ["Another cut of this face gives 1.38 J/m², as the mean of its two sides.", "The remaining notes are on the crystal's structure and ground state.", "The crystal lies 36 meV per atom above another structure of this formula, one built by analogy with a form of Sc₆C₂OS₃, in space group C2/m."]}, "run_times": {"this_property": ["The learned potential PET-OMat, first guess at the structure, which DFT may not use (6 atoms): 9 s on 4 vCPUs (AMD EPYC).", "The learned potential PET-OMat, screening and relaxations of candidate slabs, 3 runs (at most 112 atoms): from 22 s (1 face) to 2.0 min (14 faces) on 16 vCPUs, summing to 2.8 min.", "r²SCAN relaxation in a fixed cell, 4 runs (cell with vacuum): from 9 s (18 atoms, 88 k-points, 4 steps) to 60 s (36 atoms, 36 k-points, 5 steps) on 16 vCPUs (AMD EPYC), summing to 1.9 min.", "r²SCAN single point, 8 runs: from 10 s (18 atoms, 176 k-points, cell with vacuum) to 63 s (36 atoms, 72 k-points, cell with vacuum) on 16 vCPUs, summing to 3.6 min.", "Together these used 2.2 vCPU-hours.", "These runs were for 4 cuts of its faces together."]}}